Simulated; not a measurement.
{"formula": "CdGa2SnAs4", "space_group": "I-42m", "property": "piezoelectric response", "method": {"name": "r²SCAN+rVV10, from the Berry phases and stresses of strained cells, the Born charges and the vibrations at Γ, at 0 K, with the response to a field in r²SCAN", "program": "dft", "known_error": "In our tests of r²SCAN on three crystals like wurtzite, d₃₃ was 2 to 20% from the measured one, and a soft crystal's coefficients, or those whose electrons' and atoms' parts largely cancel, can be much further off."}, "notes": ["The coefficients are the independent ones of one domain, in Voigt's notation, with x along a and y in the plane of a and b. e is for a held strain, and d for a free crystal.", "The values leave out spin–orbit coupling.", "The remaining notes are on the crystal's structure and ground state.", "The ground state's two gaps alone don't show whether spin–orbit coupling has inverted the bands.", "With spin–orbit coupling a gap in r²SCAN+rVV10 is usually too narrow, unless the bands are inverted, so it needn't be nearer the real one than the gap without."], "caution": "Some of these results are doubtful; see the notes after them.", "structure": {"cell": {"a": 5.852, "c": 11.732}, "sites": [["Cd", "2a", 0, 0, 0], ["Ga", "4d", 0, 0.5, 0.25], ["Sn", "2b", 0, 0, 0.5], ["As", "8i", 0.2502, 0.2502, 0.1346]], "relaxed_in": "r²SCAN+rVV10", "starting_structure": "a calculated one from the Alexandria database"}, "values": {"largest_longitudinal_e_C_per_m2": null, "largest_longitudinal_d_pC_per_N": null, "largest_shear_d_pC_per_N": null, "size_of_hydrostatic_d_pC_per_N": null, "largest_longitudinal_g_mV_m_per_N": null, "largest_thickness_coupling_k2_percent": null, "largest_shear_thickness_coupling_k2_percent": null, "largest_clamped_film_e31f_C_per_m2": null, "largest_harvesting_figure_GPa": null, "e_C_per_m2": null, "d_pC_per_N": null}, "ground_state": {"method": "r²SCAN+rVV10", "program": "dft", "energy_above_hull_meV_per_atom": 24, "magnetic_order": "none"}, "notes_on_the_results": {"notes": ["The numbers that follow are only as calculated, and are too unsure to count as results. In r²SCAN+rVV10 the least direct gap is only 0.27 eV, under our limit of 0.3 eV, below which the response to a field may not be converged.", "Piezoelectric stress coefficients, with x along a and y in the plane of a and b: e₁₄ = −0.10 and e₃₆ = −0.15 C/m². Strain coefficients, for a free crystal, as calculated but too unsure to count: d₁₄ = −2.2 and d₃₆ = −3.4 pC/N.", "Elastic constants, with the atoms free and no field: C₁₁ = 95.4, C₁₂ = 50.0, C₁₃ = 50.4, C₃₃ = 97.6, C₄₄ = 44.4 and C₆₆ = 44.9 GPa.", "The longitudinal e is largest in size along (x, y, z) = (0.58, 0.58, 0.58), at −0.13 C/m². Of that, −0.91 comes from the electrons with the atoms held, and +0.78 from the atoms' shifts.", "A plate's most nearly longitudinal thickness vibration has a coupling k² of up to 0.1%, with the plate's normal along (x, y, z) = (0.57, 0.57, 0.58). Along it, the static permittivity with the cell held is 15.9, and the stiffness against stretching is 125 GPa. A shear thickness vibration's k² is up to 0.2%, with the normal along (x, y, z) = (0.70, 0.00, 0.71). Its motion is along (x, y, z) = (0.00, 1.00, 0.00), with an e of 0.12 C/m² in size and a stiffness at zero field of 44.7 GPa. The static permittivity along that normal is 15.9.", "In a film that its substrate holds in the plane, the transverse coefficient e₃₁,f, which is the charge on its faces for a stretch in the plane, is up to 0.15 C/m² in size, with the film's normal along c. With that normal, e₃₁,f is −0.15 C/m² for a stretch along (x, y, z) = (0.71, 0.71, 0.00), against +0.15 for one across that. Of the −0.15, −0.79 comes from the electrons with the atoms held, and +0.64 from the atoms' shifts, to which the vibration at 248 cm⁻¹ (58% As, 27% Ga and 15% Sn, by kinetic energy) gives +0.35. The harvesting figure e₃₁,f²/ε is up to 0.2 GPa, with the normal along c, where the film's relative permittivity is 15.6.", "In size, the largest longitudinal d is 1.5 pC/N, along (x, y, z) = (0.58, 0.58, 0.58). The largest voltage coefficient g of a plate with electrodes on its faces, which is d over the free crystal's permittivity, both along its normal, is 10.5 mV m/N, along (x, y, z) = (0.58, 0.58, 0.58). The largest shear coefficient of any cut is 3.4 pC/N in size, with the field along c, and the shear in the plane normal to the field. The crystal isn't polar, so an equal pressure on all sides gives no polarisation.", "The electrons' and the atoms' parts largely cancel, so e and the figures that follow from it are rough.", "The remaining notes are on the crystal's structure and ground state.", "In r²SCAN+rVV10, a gap as narrow as this crystal's is often half the real one, or less."]}, "run_times": {"this_property": ["r²SCAN+rVV10 finite-difference Γ-point phonons with their ground state (8 atoms, 200 k-points): 88 s on 16 vCPUs (AMD EPYC).", "r²SCAN DFPT permittivity and Born charges with their ground state (8 atoms, 200 k-points, further k-points of its own for the field's response): 64 s on 16 vCPUs (AMD EPYC).", "r²SCAN+rVV10 single point with Berry-phase polarisation (8 atoms, 8×8×8 k-mesh): 96 s on 4 vCPUs (AMD EPYC).", "r²SCAN+rVV10 single point with Berry-phase polarisation, 4 runs (8 atoms, 8×8×8 k-mesh): 44 to 72 s each on 16 vCPUs (AMD EPYC), summing to 4.1 min.", "Together these used 1.9 vCPU-hours."]}}